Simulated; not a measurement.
{"formula": "Mn3VSe4", "space_group": "Cmm2", "property": "magnetic ground state among collinear orders", "method": {"name": "r²SCAN+rVV10", "program": "dft", "known_error": "On insulators without a U in our tests, it told rightly whether a magnet has a net moment or is an antiferromagnet in 124 of 135, missed measured ordered moments by 0.4 μB on average, and gave an order to 9 of 22 that really have none. Its competing phases and elements may have used any of our builds. Put on one zero, their energies agreed within 0.13 meV per atom in nine of ten, but about one magnetic run in fifty ended in another state."}, "notes": ["The moments are spins alone, and a site's is that within a sphere whose radius is about 0.4 of its atom's shortest bond.", "A label such as Mn2 counts that element's sites, in the structure's order.", "Without a U, the gap in r²SCAN+rVV10 of a compound with moments on an open d shell can be several times too narrow."], "caution": "Some of these results are doubtful; see the notes after them.", "values": {"magnetic_order": "antiferromagnetic", "kind_of_order_is_decided_in_this_method": true, "net_moment_μB_per_formula_unit": 0.0, "site_moments_μB": {"Mn2": [4.09, -4.09], "Mn1": [4.06, -4.06], "V": [1.69, -1.69]}, "list_of_orders": [{"order": "the ground state's order (spins opposed in all of the Mn–V pairs at 2.84 Å and 2/3 at 3.02 Å)", "energy_meV_per_magnetic_atom": -6.4}, {"order": "Mn opposed to V (spins opposed in all of the Mn–V pairs at 2.84 Å and all at 3.02 Å)", "energy_meV_per_magnetic_atom": 0}, {"order": "spins opposed in 2/3 of the Mn–V pairs at 2.84 Å and all at 3.02 Å", "energy_meV_per_magnetic_atom": 58}, {"order": "spins opposed in all of the Mn–V pairs at 2.84 Å and none at 3.02 Å", "energy_meV_per_magnetic_atom": 68}]}, "structure": {"cell": {"a": 8.12, "b": 8.454, "c": 5.735}, "sites": [["Mn", "2a", 0, 0, 0], ["Mn", "4c", 0.25, 0.25, 0.4669], ["V", "2a", 0, 0, 0.4807], ["Se", "4d", 0.2578, 0, 0.2345], ["Se", "4e", 0, 0.2395, 0.7281]], "relaxed_in": "r²SCAN+rVV10", "starting_structure": "a calculated one from the Alexandria database"}, "ground_state": {"method": "r²SCAN+rVV10", "program": "dft", "energy_above_hull_meV_per_atom": null}, "notes_on_the_results": {"notes": ["By their coarse meshes of k-points, the list's energies can be several meV off.", "The crystal's relaxation began in space group P-43m with 8 atoms in the primitive cell, and didn't keep that symmetry.", "Spins are opposed in all of the Mn1–V pairs at 2.76 Å and in all of the Mn2–V pairs at 2.93 Å.", "This is the lowest state found from ten collinear starts. The list's distances and energies, per Mn or V atom, are from rougher runs with fewer k-points, on the structure relaxed from parallel spins. With the two compared states relaxed and with the full k-points, this state lies 15.4 meV per Mn or V atom below the state that parallel spins led to. Some spins of a parallel start turned over by themselves, so there is no relaxed parallel state to compare with. The list leaves out further states, from +73 up.", "The d electrons can settle in several states here, and a plain start needn't reach the lowest. So after a first relaxation and search of the magnetic orders, the DFT code searched for it, on coarse settings and with no symmetry imposed. The r²SCAN+rVV10 structure and order were then found again, starting from that search's orbitals. A lower state may still exist, as in a larger cell. The starts and orders that this record tells of are the second search's. Each search of the orbitals was also tried with a negligible U, of 10⁻⁶ eV, which can change where it ends. The crystal isn't compared with competing phases, since their orbitals weren't searched in that way."]}}